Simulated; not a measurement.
{"title": "On GaF₃(01-12) at its fivefold site, Al(CH₃)₃ hands one CH₃ to one Ga atom, and leaves with one of the surface's halogen atoms", "sort": "barrier of a ligand exchange", "process": "A model of a step in thermal atomic layer etching. Materials and reagents are varied systematically, so this pair needn't be a known or workable etch.", "equation": "F* + Al(CH₃)₃ → CH₃* + AlF(CH₃)₂", "notation": "A star marks what is bound to the surface. Each gas is the one written molecule, though some would condense or form dimers, as those of Al and Ga do strongly.", "surface": "GaF₃(01-12) at its fivefold site. The reacting atom is one of the top Ga atoms, chosen for its low coordination. It starts with 5 F as neighbours, of which no F is terminal. Only paths that hand the ligand to that atom were searched.", "series": [{"series": "On fluorides and fluorinated surfaces, Al(CH₃)₃ hands one CH₃ to a metal atom, and leaves with one of the surface's halogen atoms", "what_changes": "the surface", "here": "GaF₃(01-12) at its fivefold site"}, {"series": "On surfaces of GaF₃, Al(CH₃)₃ hands one CH₃ to a metal atom, and leaves with one of the surface's halogen atoms", "what_changes": "the face or the site", "here": "GaF₃(01-12) at its fivefold site"}, {"series": "On the fivefold site of the (01-12) face of a trifluoride of corner-sharing octahedra, Al(CH₃)₃ hands one CH₃ to a metal atom, and leaves with one of the surface's halogen atoms", "what_changes": "the compound", "here": "GaF₃"}, {"series": "On GaF₃(01-12) at its fivefold site, a reagent hands one CH₃ to one Ga atom, and leaves with one of the surface's halogen atoms", "what_changes": "the reagent", "here": "Al(CH₃)₃"}, {"series": "On GaF₃(01-12) at its fivefold site, M(CH₃)₃ hands one CH₃ to one Ga atom, and leaves with one of the surface's halogen atoms", "what_changes": "the central atom M", "here": "Al"}, {"series": "On GaF₃(01-12) at its fivefold site, a compound of Al hands one CH₃ to one Ga atom, and leaves with one of the surface's halogen atoms", "what_changes": "the ligands that stay", "here": "Al(CH₃)₃"}, {"series": "On GaF₃(01-12) at its fivefold site, Al(CH₃)₂L hands one L to one Ga atom, and leaves with one of the surface's halogen atoms", "what_changes": "the ligand L", "here": "CH₃"}, {"series": "On GaF₃(01-12) at its fivefold site, Al(CH₃)₃ hands one CH₃ after another to one Ga atom", "what_changes": "the number that the atom has already", "here": 0}, {"series": "On GaF₃(01-12) at its fivefold site, AlL₃ hands one L to one Ga atom, and leaves with one of the surface's halogen atoms", "what_changes": "the ligand L", "here": "CH₃"}], "method": {"slab": "The slab was cut from the crystal, at r²SCAN+rVV10's lattice, as a stoichiometric and nonpolar one whose ending the learned potential PET-MAD chose. Both its sides were relaxed in r²SCAN+rVV10 before its lowest atoms were held. For this record DFT relaxed all but the 56 held atoms of the slab's 192 (Ga₄₈F₁₄₄), in a periodic cell of 14.21 by 14.21 Å at 86° (2.01 nm²) that is 27.5 Å high.", "dft": "Plane-wave PAW DFT, with a cutoff of 570 eV (around which the plane waves fade out), the Γ point alone, Gaussian smearing of 0.02 eV and a dipole correction. Each gas is one molecule in a box, at the same cutoff. Structures were converged on r²SCAN+rVV10's own forces, to 0.03 eV/Å unless a doubt says otherwise, by our optimiser, in which a learned potential only chooses the next point. Each energy is then a single point with a search for lower electronic states, magnetic ones included. The values in HSE06-D3(BJ), rev-vdW-DF2, RPBE and ωB97M-V are such single points on r²SCAN+rVV10's structures, and not those methods' own minima or saddles. RPBE has no dispersion term, so can put a state that dispersion binds, as it does a large adsorbed molecule, far too high.", "search": "Paths were searched with the potential PET-MAD (PET-MAD-S 1.6, learned from r²SCAN without spin), with D3(BJ) added. From 48 choices of reacting atoms it relaxed 207 poses with the bonds half made, tried to climb from 44 of them to saddles, and drove the bonds from 52 other starts, and found 45 paths, repeats included. The choices were of these sorts: Al goes to a terminal F that isn't bonded to that Ga atom; Al goes to a bridging F of the same Ga atom; Al goes to a bridging F that isn't bonded to that Ga atom. 3 of the lowest paths were then tried in DFT. The record gives one that runs downhill from the gas if there is one, and otherwise the lowest, preferring those without side reactions. A lower path, or another reaction altogether, may exist. Any barrier between the gas and the path's start wasn't searched for in DFT. Where a path's products lie above its saddle, it was ranked mostly by their energy in the potential.", "warnings": "The optimiser's points go through the program's interface for dynamics, which can warn of a trajectory's energy whenever the search jumps to an unrelated structure. A real change of electronic state at a given structure shows against its single point, and is then listed as a doubt."}, "known_errors": ["This sort missed our check against the temperatures at which chlorosilanes begin to exchange Cl for F on fluoride powders, which tests only an order. Over 14 cases, the path's highest point over the free reagent in r²SCAN+rVV10 put 16 of 22 like pairs (73%) in the measured order, where the mark was 75% and chance gives 50%. No other reagent or sort of surface was tested. Si(CH₃)₄, which doesn't react, lay above SiCl₄ on 5 of the 5 fluorides that have both values, where the mark was 5 of 6. No single step's measured barrier was found.", "A search with twice the effort and another seed led DFT to a highest saddle or a product over 0.1 eV lower in 8 of 28 repeated cases (by up to 1.19 eV), and to another sort of outcome in 3. On bare oxides alone, it found a lower one in 4 of 7. A finer k-mesh changed 14 cases' energies by 0.003 eV on average (0.4% of their mean size), and by at most 0.01.", "Molecules and crystals passed our check of the changes between like cases, against measured or tabulated enthalpies, which include the vibrations that these energies lack. r²SCAN+rVV10's mean errors, with their shares of the enthalpies' mean size, were 0.17 eV (5%) for 19 sublimations of halides, 0.10 eV (9%) for 13 gaseous dimers and adducts, 0.31 eV (33%) for 9 gas reactions that each exchange two to four F for Cl (half of it from InF₃ alone) and 0.33 eV (35%) for 4 reactions that form gaseous acetylacetonates. In the first two groups its values mostly lie above the enthalpies. On r²SCAN+rVV10's structures the four shares were 4, 8, 50 and 52% in HSE06-D3(BJ); 11, 10, 39 and 46% in rev-vdW-DF2; 43, 42, 41 and 53% in RPBE; 4, 5, 35 and 24% in ωB97M-V.", "Energies are electronic ones, extrapolated to no smearing, with no zero-point, thermal or entropy terms and no spin–orbit coupling. They hold for this slab and coverage, and the slab's size wasn't varied for this case.", "No deeper bound state was searched for in this case."], "doubts": ["Some of these results are doubtful; see the notes after them."], "reacting_bonds": {"site_and_mechanism": "Al goes to a bridging F of the same Ga atom", "bonds_to_form": ["C194–Ga44", "Al193–F96"], "bonds_to_break": ["Al193–C194"], "bonds_free_to_break_or_stay": ["F96–Ga15", "F96–Ga44"]}, "outcome": "No barrier was found along this path. DFT followed it downhill to the reacted state. It starts 0.11 eV below the reactants apart, with the gas's nearest atom 3.2 Å from one of the surface's. The gas can also stay whole, as the adsorbed complex, and the barrier from that is unknown. The step's largest rise is from the path's end to the products apart.", "values": [{"quantity": "barrier from the path's start to its end", "definition": "No saddle was found, in r²SCAN+rVV10. The other methods didn't test that.", "eV": {"r²SCAN+rVV10": 0.0}}, {"quantity": "largest rise", "definition": "Each method's own largest rise from one state to a later one, between the reactants and the products, among the states that it calculated. In r²SCAN+rVV10 it's from the path's end to the products apart.", "eV": {"r²SCAN+rVV10": 2.01, "HSE06-D3(BJ)": 1.78, "rev-vdW-DF2": 1.61, "RPBE": 0.52, "ωB97M-V": 1.92}, "agreement": "The slab's 4 methods with dispersion span 0.40 eV, or 20% of r²SCAN+rVV10's value."}, {"quantity": "adsorption energy", "definition": "The energy of the adsorbed complex less that of the reactants apart. It's negative where the gas binds. That state is a chemically bound adduct, with Al193–F182 formed. Only places near the reacting sites were searched.", "eV": {"r²SCAN+rVV10": -2.54, "HSE06-D3(BJ)": -2.38, "rev-vdW-DF2": -2.24, "RPBE": -1.2, "ωB97M-V": -2.47}, "agreement": "The slab's 4 methods with dispersion agree on the sign, and span 0.30 eV, or 12% of r²SCAN+rVV10's value. RPBE, without dispersion, has the same sign as r²SCAN+rVV10."}, {"quantity": "reaction energy", "definition": "The energy of the products apart less that of the reactants apart. It's negative where the step releases energy. The surface after was relaxed from this path's end, and may not be in its lowest form.", "eV": {"r²SCAN+rVV10": -0.55, "HSE06-D3(BJ)": -0.52, "rev-vdW-DF2": -0.71, "RPBE": -0.48, "ωB97M-V": -0.59}, "agreement": "The slab's 4 methods with dispersion agree on the sign, and span 0.19 eV, or 35% of r²SCAN+rVV10's value. RPBE, without dispersion, has the same sign as r²SCAN+rVV10."}, {"quantity": "reaction energy before anything leaves", "definition": "The energy of the path's end less that of the reactants apart.", "eV": {"r²SCAN+rVV10": -2.56, "HSE06-D3(BJ)": -2.3, "rev-vdW-DF2": -2.32, "RPBE": -0.99, "ωB97M-V": -2.51}, "agreement": "The slab's 4 methods with dispersion agree on the sign, and span 0.26 eV, or 10% of r²SCAN+rVV10's value. RPBE, without dispersion, has the same sign as r²SCAN+rVV10."}, {"quantity": "desorption energy of what leaves", "definition": "The energy of the products apart less that of the path's end. It includes the surface's relaxation afterwards, and no barrier to it was searched for.", "eV": {"r²SCAN+rVV10": 2.01, "HSE06-D3(BJ)": 1.78, "rev-vdW-DF2": 1.61, "RPBE": 0.52, "ωB97M-V": 1.92}, "agreement": "The slab's 4 methods with dispersion agree on the sign, and span 0.40 eV, or 20% of r²SCAN+rVV10's value. RPBE, without dispersion, has the same sign as r²SCAN+rVV10."}], "notes": ["DFT also converged a saddle of a proposed path, at -2.06 eV from the reactants apart, which isn't on the path that is given."], "states": {"about": "All of these are r²SCAN+rVV10's, unless a key names another method. An atom's number is its place in the cell, and a bonded neighbour is any atom within about 1.3 times the sum of the covalent radii, which at a saddle can be a mere contact. Energies count from the surface before the step, with any arriving gas far away. Stiff vibrations are the harmonic ones above 1300 cm⁻¹, of the atoms around the reacting bonds alone. A slab's gap and edges are those of the whole thin slab at its k-points, surface states and underside included, so they aren't the material's own. Where a molecule has no bound empty level, its LUMO is a state of its box. The dipole is the whole cell's, and is positive where its positive end is on top. A bond is called parted once it's over a fifth longer than at first, so its atoms can still be bonded neighbours.", "in_order": [{"state": "the surface before the step", "is": "a minimum", "lengths_Å": {"F96–Ga15": 1.92, "F96–Ga44": 1.84}, "bonded_neighbours_Å": {"Ga15": "F177 1.74, F96 1.92, F100 1.94, F138 1.94, F97 1.96, F98 1.96", "Ga44": "F173 1.83, F96 1.84, F172 1.84, F171 1.85, F175 1.85", "F96": "Ga44 1.84, Ga15 1.92"}, "bader_charges_e": {"Ga15": 2.22, "Ga44": 2.23, "F96": -0.74}, "gap_eV": {"r²SCAN+rVV10": 4.49, "HSE06-D3(BJ)": 6.03}, "band_edges_from_the_vacuum_eV": {"r²SCAN+rVV10": {"highest_filled": -10.25, "lowest_empty": -5.76}, "HSE06-D3(BJ)": {"highest_filled": -11.43, "lowest_empty": -5.4}}, "dipole_e_Å": 0.0}, {"state": "the arriving gas", "is": "a molecule of AlC₃H₉", "lengths_Å": {"Al193–C194": 1.95}, "stiff_vibrations_per_cm": [1443, 1446, 3009, 3071, 3098], "bonded_neighbours_Å": {"Al193": "C194 1.95, C198 1.95, C202 1.95", "C194": "H195 1.09, H196 1.09, H197 1.10, Al193 1.95"}, "bader_charges_e": {"Al193": 2.35, "C194": -0.75}, "homo_lumo_gap_eV": {"r²SCAN+rVV10": 5.76, "HSE06-D3(BJ)": 6.42}}, {"state": "the adsorbed complex", "is": "a minimum off the path, the lowest that was found with the gas whole, which may lie at another site", "energy_eV": -2.54, "lengths_Å": {"Al193–C194": 1.94, "Al193–F182": 1.81, "C198–Ga44": 1.98}, "stiff_vibrations_per_cm": [1452, 1454, 3006, 3078, 3090], "bonded_neighbours_Å": {"Ga44": "F96 1.91, F172 1.94, F175 1.96, F173 1.97, F171 2.02, C198 1.98", "F182": "Al193 1.81, Ga46 1.89", "Al193": "F182 1.81, C202 1.93, C194 1.94, C198 2.39", "C194": "H195 1.09, H196 1.09, H197 1.10, Al193 1.94", "C198": "H199 1.09, H200 1.09, H201 1.10, Ga44 1.98, Al193 2.39"}, "bader_charges_e": {"Ga44": 2.01, "F182": -0.84, "Al193": 2.41, "C194": -0.78, "C198": -0.52, "sum over the atoms from the gas": 0.48}, "gap_eV": {"r²SCAN+rVV10": 2.58, "HSE06-D3(BJ)": 3.59}, "dipole_e_Å": 0.89, "other_bonds_since_the_reactants": "Ga44–C198 and F182–Al193 formed, and Al193–C198 parted"}, {"state": "the path's start", "is": "no minimum, but the point from which DFT's free relaxation began, as the potential's search placed it", "energy_eV": -0.11, "lengths_Å": {"C194–Ga44": 5.14, "Al193–F96": 5.44, "Al193–C194": 1.95, "F96–Ga15": 1.92, "F96–Ga44": 1.84}}, {"state": "the path's end", "is": "a minimum", "energy_eV": -2.56, "lengths_Å": {"C194–Ga44": 1.94, "Al193–F96": 1.92, "Al193–C194": 3.31, "F96–Ga15": 1.89, "F96–Ga44": 2.43}, "stiff_vibrations_per_cm": [1438, 1466, 3059, 3157, 3164], "bonded_neighbours_Å": {"Ga15": "F138 1.86, F98 1.87, F96 1.89, F177 1.89, F97 1.91, F100 1.91", "Ga44": "F171 1.90, F172 1.96, F175 1.98, F173 1.99, C194 1.94", "F96": "Ga15 1.89, Al193 1.92", "Al193": "F177 1.84, F96 1.92, C198 1.93, C202 1.94", "C194": "H195 1.09, H197 1.09, H196 1.09, Ga44 1.94"}, "bader_charges_e": {"Ga15": 2.23, "Ga44": 1.86, "F96": -0.83, "Al193": 2.44, "C194": -0.4}, "gap_eV": {"r²SCAN+rVV10": 2.48, "HSE06-D3(BJ)": 3.48}, "dipole_e_Å": 0.69, "other_bonds_since_the_reactants": "F177–Al193 formed"}, {"state": "the surface after the step", "is": "a minimum", "lengths_Å": {"C194–Ga44": 1.94}, "stiff_vibrations_per_cm": [1436, 1446, 3065, 3161, 3172], "bonded_neighbours_Å": {"Ga15": "F177 1.76, F98 1.82, F138 1.86, F97 1.90, F100 1.90", "Ga44": "C194 1.94, F171 1.95, F172 1.95, F175 1.98, F173 2.09, F177 2.14", "C194": "H195 1.09, H197 1.09, H196 1.09, Ga44 1.94"}, "bader_charges_e": {"Ga15": 2.22, "Ga44": 1.87, "C194": -0.38}, "gap_eV": {"r²SCAN+rVV10": 2.85, "HSE06-D3(BJ)": 3.82}, "band_edges_from_the_vacuum_eV": {"r²SCAN+rVV10": {"highest_filled": -8.29, "lowest_empty": -5.43}, "HSE06-D3(BJ)": {"highest_filled": -8.9, "lowest_empty": -5.07}}, "dipole_e_Å": 0.44, "other_bonds_since_the_reactants": "Ga44–F177 formed"}, {"state": "the leaving gas", "is": "a molecule of AlC₂H₆F", "lengths_Å": {"Al193–F96": 1.66}, "bonded_neighbours_Å": {"F96": "Al193 1.66", "Al193": "F96 1.66, C198 1.94, C202 1.94"}, "bader_charges_e": {"F96": -0.89, "Al193": 2.41}, "homo_lumo_gap_eV": {"r²SCAN+rVV10": 6.16, "HSE06-D3(BJ)": 6.69}}]}, "structures": {"about": "Positions in Å of the reacting groups and the atoms that hold them, with the vacuum along +z. The minima and saddles are r²SCAN+rVV10's. The slab is periodic in its plane, so two bonded atoms may be printed a cell apart.", "the path's start": "Ga15 11.88 7.76 15.11; Ga44 15.38 7.78 14.69; F96 13.73 7.32 15.37; F97 12.46 9.52 14.49; F98 12.16 7.22 13.24; F100 11.42 5.91 15.44; F138 10.08 8.11 14.47; F171 17.18 8.11 14.45; F172 15.22 9.45 15.44; F173 14.80 8.19 12.99; F175 15.76 5.98 14.48; F177 11.55 8.31 16.72; Al193 13.31 8.06 20.75; C194 14.99 7.72 19.81; H195 14.92 6.89 19.11; H196 15.38 8.59 19.27; H197 15.75 7.43 20.54; C198 12.30 6.57 21.49; H199 12.54 6.45 22.55; H200 11.22 6.72 21.45; H201 12.52 5.61 21.02; C202 12.74 9.90 21.10; H203 11.73 9.98 21.50; H204 13.41 10.37 21.82; H205 12.79 10.53 20.20", "the path's end": "Ga15 11.72 7.77 14.91; Ga44 15.66 7.72 15.08; F96 13.36 7.55 15.82; F97 12.34 9.53 14.50; F98 12.18 7.18 13.20; F100 11.32 5.95 15.35; F138 10.01 8.18 14.32; F171 17.32 8.20 14.27; F172 15.12 9.60 15.28; F173 14.90 7.99 13.26; F175 15.72 5.87 14.39; F177 11.20 8.21 16.67; Al193 12.79 8.11 17.57; C194 15.97 7.38 16.96; H195 15.17 6.77 17.38; H196 16.06 8.34 17.47; H197 16.90 6.83 17.09; C198 12.76 6.58 18.74; H199 13.51 6.64 19.53; H200 11.79 6.49 19.22; H201 12.95 5.65 18.20; C202 13.22 9.98 17.83; H203 12.52 10.43 18.53; H204 14.23 10.21 18.19; H205 13.13 10.56 16.90"}, "notes_on_the_results": {"doubts": ["In the adsorbed complex a ligand has all but passed to the reacting atom, so the adsorption energy includes most of its transfer."]}, "run_times": ["search for a molecule's low forms with the learned potential OrbMol-v2, 2 runs (10 to 13 atoms): 18 s each on 8 vCPUs (AMD EPYC).", "search for the step's paths with the learned potential PET-MAD and D3(BJ) (205 atoms): 14,356 s on 16 vCPUs (AMD EPYC).", "r²SCAN+rVV10 relaxation, with the learned potential PET-MAD choosing the steps, 10 runs (192 to 205 atoms): 59 to 459 s each on 16 vCPUs (AMD EPYC, Intel Xeon).", "r²SCAN+rVV10 single point, with a search for lower electronic states, 12 runs (192 to 205 atoms): 102 to 304 s each on 16 vCPUs (AMD EPYC, Intel Xeon).", "r²SCAN+rVV10 relaxation of a molecule in the DFT code, with the learned potential PET-MAD choosing the steps, 3 runs (10 to 13 atoms): 21 to 58 s each on 8 vCPUs (AMD EPYC, Intel Xeon).", "r²SCAN+rVV10 single point of a molecule in the DFT code, with a search for lower electronic states, 5 runs (10 to 13 atoms): 26 to 171 s each on 8 vCPUs (AMD EPYC, Intel Xeon).", "r²SCAN+rVV10 search for saddles and their ends in the DFT code, with the learned potential PET-MAD choosing the steps (205 atoms): 7,430 s on 16 vCPUs (Intel Xeon).", "rev-vdW-DF2 single point of a molecule in the DFT code, with a search for lower electronic states, 4 runs (10 to 13 atoms): 19 to 60 s each on 8 vCPUs (AMD EPYC, Intel Xeon).", "RPBE single point of a molecule in the DFT code, with a search for lower electronic states, 4 runs (10 to 13 atoms): 11 to 41 s each on 8 vCPUs (AMD EPYC, Intel Xeon).", "HSE06-D3(BJ) single point of a molecule in the DFT code, with a search for lower electronic states, 4 runs (10 to 13 atoms): 29 to 65 s each on 8 vCPUs (AMD EPYC, Intel Xeon).", "ωB97M-V single point of a molecule in the DFT code, with a search for lower electronic states, 2 runs (10 to 13 atoms): 118 to 196 s each on 8 vCPUs (AMD EPYC, Intel Xeon).", "rev-vdW-DF2 single point, with a search for lower electronic states, 3 runs (192 to 195 atoms): 66 to 109 s each on 16 vCPUs (AMD EPYC).", "RPBE single point, with a search for lower electronic states, 3 runs (192 to 195 atoms): 50 to 70 s each on 16 vCPUs (AMD EPYC).", "HSE06-D3(BJ) single point, with a search for lower electronic states, 3 runs (192 to 195 atoms): 19 to 28 s each on one H200.", "ωB97M-V single point, with a search for lower electronic states, 3 runs (192 to 195 atoms): 53 to 64 s each on one H200.", "rev-vdW-DF2 single points on 3 structures in the DFT code, with a search for lower electronic states (205 atoms): 1,041 s on 16 vCPUs (Intel Xeon).", "RPBE single points on 3 structures in the DFT code, with a search for lower electronic states (205 atoms): 240 s on 16 vCPUs (AMD EPYC).", "HSE06-D3(BJ) single points on 3 structures in the DFT code, with a search for lower electronic states (205 atoms): 4,307 s on 16 vCPUs (Intel Xeon).", "a run of the DFT code that needed more memory (195 atoms): 1,004 s on 16 vCPUs (AMD EPYC).", "ωB97M-V single points on 3 structures in the DFT code, with a search for lower electronic states (205 atoms): 4,266 s on 32 vCPUs (Intel Xeon).", "r²SCAN+rVV10 force constants by finite differences in the DFT code, 4 runs (192 to 205 atoms): 2,094 to 2,570 s each on 16 vCPUs (AMD EPYC, Intel Xeon).", "r²SCAN+rVV10 force constants by finite differences in the DFT code, 2 runs (10 to 13 atoms): 299 to 324 s each on 8 vCPUs (AMD EPYC, Intel Xeon).", "search for low forms with the learned potential PET-MAD and D3(BJ) (195 atoms): 1,889 s on 16 vCPUs (AMD EPYC).", "r²SCAN+rVV10 relaxation of a molecule in the DFT code, with the learned potential OrbMol-v2 choosing the steps, 2 runs (10 to 13 atoms): 20 to 28 s each on 16 vCPUs (AMD EPYC).", "a run of the DFT code that needed more memory, 2 runs (10 to 13 atoms): 31 to 49 s each on 8 vCPUs (AMD EPYC).", "ωB97M-V single point of a molecule in the DFT code, with a search for lower electronic states, 2 runs (10 to 13 atoms): 19 s each on one H200."]}